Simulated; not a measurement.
{"formula": "WO3", "space_group": "P6_3cm", "property": "electronic permittivity and Born charges", "method": {"name": "HSE06 perturbation theory, with the ions held, on the structure from r²SCAN", "program": "dft", "known_error": "In our tests of HSE06 on 19 crystals without moments, the electronic permittivity was typically 2% from the measured one, and at worst 35% too low."}, "notes": ["The indices and the reflectance, at normal incidence, hold well below the gap and above the vibrations, and the polarisability is by Clausius and Mossotti's relation. A single permittivity is a mean over directions, and the single index and the reflectance follow from the mean electronic permittivity. The principal indices are listed lowest first, and the birefringence is their spread.", "Tensors have x along a and y in the plane of a and b, and a Born tensor is that of the atom at its site's listed position, with a row for each direction of the field. An element's sites are numbered in the structure's order.", "The values leave out spin–orbit coupling.", "The remaining notes are on the crystal's structure and ground state.", "The gap in r²SCAN is typically 20 to 30% too narrow, by our tests.", "With spin–orbit coupling a gap in r²SCAN is usually too narrow, so it needn't be nearer the real one than the gap without."], "caution": "Some of these results are doubtful; see the notes after them.", "structure": {"cell": {"a": 7.385, "c": 7.674}, "sites": [["W", "6c", 0.471, 0, 0], ["O", "6c", 0.4969, 0, 0.2303], ["O", "12d", 0.2086, 0.4253, 0.4775]], "relaxed_in": "r²SCAN", "starting_structure": "a calculated one from the Materials Project"}, "values": {"electronic_permittivity": 4.38, "refractive_index": 2.09, "principal_refractive_indices": [2.062, 2.11, 2.11], "birefringence": 0.048, "reflectance_below_the_gap": 0.125, "electronic_polarisability_Å3_per_formula_unit": 7.64, "electronic_permittivity_tensor": [[4.45, 0, 0], [0, 4.45, 0], [0, 0, 4.25]], "born_charges_e": [{"site": "W", "mean": 8.41, "tensor": [[6.42, 0, 0.24], [0, 10.63, 0], [0.85, 0, 8.18]]}, {"site": "O1", "mean": -2.71, "tensor": [[-0.95, 0, -0.34], [0, -1.22, 0], [-0.67, 0, -5.95]]}, {"site": "O2", "mean": -2.85, "tensor": [[-6.42, 0.33, -0.25], [0.25, -1.02, 0.03], [-0.48, -0.01, -1.12]]}]}, "measured": ["Measured on WO3 (P21/c): electronic permittivity 5 (300 K).", "Measured on WO3 (P21/c): refractive index 2.3.", "Measured on WO3 (P21/c): size of the birefringence 0.42 (single crystal, 298 K, maximum birefringence, modified Chaulnes method)."], "ground_state": {"method": "r²SCAN", "program": "dft", "energy_above_hull_meV_per_atom": 11, "magnetic_order": "none"}, "notes_on_the_results": {"notes": ["The structure's stability wasn't tested in HSE06. In r²SCAN a vibration at Γ is imaginary, at 35i cm⁻¹.", "The remaining notes are on the crystal's structure and ground state.", "The crystal lies 11 meV per atom above another structure of this formula, a measured one (COD 2106293) in space group P-1."]}, "run_times": {"this_property": ["HSE06 single point (24 atoms, 3×3×3 k-mesh): 26 s on 16 vCPUs (AMD EPYC).", "HSE06 DFPT permittivity and Born charges with their ground state (24 atoms, 3×3×3 k-mesh, further k-points of its own for the field's response): 79 s on 32 vCPUs (AMD EPYC).", "Together these used 49 vCPU-minutes."]}}